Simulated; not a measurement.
{"step": "CH2* → CH* + H*", "face": "Rh(100)", "about": "Part of a network of reactions for the thermal atomic layer deposition of Rh on itself. The slab was cut from the crystal at rev-vdW-DF2's lattice (a = 3.811 Å), and is 7.6 Å thick, with its lowest 60% of atoms held. In rev-vdW-DF2 its surface energy is 14% above that of the lowest face that was tried, (111). In rev-vdW-DF2's tests of this slab with Cl, CO and an adatom, a finer k-mesh than the energies' moved an energy of adsorption by up to 0.01 eV (0.6%), a wider cell (where the site was the same) by 0.007 eV (0.4%), and more held layers by 0.02 eV (1.1%), where the percentages are of those energies' mean size.", "method": "Plane-wave PAW DFT in our DFT code. rev-vdW-DF2 made the structures and vibrations, from starts that learned potentials proposed, and r²SCAN+rVV10, optB88-vdW and RPBE are single points on those structures. optB88-vdW is close kin to rev-vdW-DF2, so their agreement shows little, and RPBE has no dispersion, so it binds large fragments too weakly. A star marks what is adsorbed. Each fragment is alone in its cell on a clean face, where a film that grows is crowded and rough. Energies are electronic, with no zero-point energy unless they say so. The slab is Rh80, with its lowest 48 atoms held, in a cell of 1.16 nm² by 22.5 Å, with a dipole correction. Its k-mesh is 2×2 shifted for structures and 3×3 for energies, which are extrapolated from a Gaussian smearing of 0.2 eV. Each energy had a search for lower electronic states. rev-vdW-DF2's also tested for a magnet, and the other methods have spin only where it found one. Wavenumbers are with the slab held still, so by the reduced mass the stretch of a bond to one of its atoms is too low, by up to about half where that atom is much the lighter. Reactants and products are each at their lowest found, and apart, from runs that aren't among those timed here. Atoms count as bonded within 1.22 times the sum of their covalent radii plus 0.1 Å, and hollows of different stacking aren't told apart.", "search": "The learned potential PET-MAD began 18 scans and 40 guesses with the bonds half made, and refined the lowest, which it also tried at 24 other places. Another learned potential climbed from 32 copies of the lowest tops. DFT tried 1 of the lowest paths, and a lower one may exist. Moves between sites and conformers are taken to be faster than the step. One calculator jumped between all these structures, which is the likely cause of any warning on its trajectory's energy.", "known_errors": ["Against 15 barriers of small molecules on Ru, Rh, Ir and NiAl, derived from measurements (three are those of functionals that match molecular beams, one of them RPBE), the mean absolute error was 0.41 eV (46% of the mean size) in rev-vdW-DF2, 0.50 (55%) in r²SCAN+rVV10, 0.35 (39%) in optB88-vdW and 0.16 (18%) in RPBE. On average rev-vdW-DF2 put the 7 from the gas 0.56 eV (77%) too low, the 5 splittings on the surface 0.29 eV (31%) too low and the 3 recombinations 0.28 eV (22%) too high. In rev-vdW-DF2, 29 differences between them of over 0.2 eV (0.87 on average) were 58% off, and 86% had the right sign. So rev-vdW-DF2 missed our pass mark (0.2 eV and 25%, with differences under 50% off and 85% right in sign). RPBE met it. Trends between faces are barely tested. No measured case had a halogen, a precursor or a large ligand, or was on Mo or a silicide.", "A random 162 steps were searched again on PET-MAD alone, about three times as hard and from another seed. In rev-vdW-DF2 its top was over 0.1 eV lower (about 14% of a typical barrier) in 24, and that much higher in 11. Only 10 of the lower ones were converged saddles that lead to the products, and those were at most 0.5 eV lower.", "As a test of the program alone, VASP made r²SCAN+rVV10 single points on the same structures for 1099 steps of smaller fragments without spin. Its barriers differed from our DFT code's by a mean 0.004 eV (0.6% of their mean size), and by at most 0.03."], "outcome": "The top is a saddle that was converged on DFT's forces, with a negative curvature along its mode. DFT relaxations from its two sides gave the structures before and after it. Those could stop at 0.05 eV/Å, so either may be a shelf and no true minimum.", "top_above_the_reactants_eV": {"rev-vdW-DF2": 0.02, "r²SCAN+rVV10": 0.02, "optB88-vdW": 0.05, "RPBE": 0.03, "range": "0.03 eV, of values near zero (0.03 eV without RPBE)"}, "reaction_energy_eV": {"rev-vdW-DF2": -0.77, "r²SCAN+rVV10": -0.81, "optB88-vdW": -0.76, "RPBE": -0.74, "range": "0.07 eV, 9% of their mean size (0.05 eV without RPBE)", "signs": "agree"}, "rates": {"about": "By transition-state theory, at kT/h over the highest in free energy of the top and the two sides, with no tunnelling, diffusion or count of equivalent paths. Where two fragments meet, a constant is per site, and is to be multiplied by both coverages. The adsorbate's atoms vibrate harmonically on a rigid slab, with imaginary modes and those under 50 cm⁻¹ raised to that, which understates the entropy of what is loosely bound.", "°C": [200, 300, 400], "forward": {"rev-vdW-DF2_zero_point_change_to_the_top_eV": -0.06, "rev-vdW-DF2_prefactor_over_the_top_at_300_°C_per_s": "6.3e+12", "log10_rate_constant_per_s": {"rev-vdW-DF2": [13.0, 13.1, 13.1], "r²SCAN+rVV10": [13.0, 13.1, 13.1], "optB88-vdW": [12.9, 12.9, 12.9], "RPBE": [13.0, 13.1, 13.1], "range": [0.1, 0.2, 0.2], "range_without_RPBE": [0.1, 0.2, 0.2]}}, "backward": {"rev-vdW-DF2_zero_point_change_to_the_top_eV": -0.01, "rev-vdW-DF2_prefactor_over_the_top_at_300_°C_per_s": "6.3e+12", "log10_rate_constant_per_s": {"rev-vdW-DF2": [4.3, 5.9, 7.0], "r²SCAN+rVV10": [3.8, 5.5, 6.7], "optB88-vdW": [4.3, 5.8, 6.9], "RPBE": [4.6, 6.1, 7.2], "range": [0.8, 0.6, 0.5], "range_without_RPBE": [0.5, 0.4, 0.3]}}}, "in_rev-vdW-DF2": {"apart": {"CH2*": "C to 4 Rh; H to 2 Rh", "CH*": "C to 4 Rh", "H*": "H to 2 Rh"}, "along_the_path": {"before": {"eV_against_the_top_on_the_structures_mesh": -0.02, "parting_C1–H3_Å": 1.25, "bonded": "C to 4 Rh; H to 2 Rh"}, "top": {"eV_against_the_top_on_the_structures_mesh": 0.0, "parting_C1–H3_Å": 1.42, "bonded": "C to 4 Rh; H to 2 Rh"}, "after": {"eV_against_the_top_on_the_structures_mesh": -0.8, "parting_C1–H3_Å": 4.1, "bonded": "C to 4 Rh; H to 2 Rh"}}, "at_the_top": {"bonds_to_the_slab_Å": {"C1–Rh(s)": [2.08, 2.08, 2.22, 2.22], "H3–Rh(s)": [1.82, 1.82]}, "own_bonds_Å": {"C1–H2": 1.11}, "bader_charge_e": -0.36, "bader_charges_e": {"C1": -0.44, "H2": 0.08, "H3": -0.0}, "work_function_eV": {"clean": 5.37, "with_it": 5.21}, "d_band_centre_of_the_bonded_atoms_when_clean_eV": -1.69, "largest_move_of_a_slab_atom_Å": 0.07, "wavenumbers_cm-1": "509i 333 352 467 653 777 978 1346 2914", "structure_Å": "C1 0.00 0.00 1.07; H2 0.00 0.20 2.16; H3 0.00 -1.40 1.27; Rh(s) -1.34 1.24 0.06; Rh(s) -1.36 -1.44 0.07; Rh(s) 1.34 1.24 0.06; Rh(s) 1.36 -1.44 0.06"}}, "run_times": ["a search for a fragment's poses with the learned potential PET-MAD (83 atoms): 135 s on 16 vCPUs (AMD EPYC).", "a search for a step's saddles with the learned potential PET-MAD (83 atoms): 902 s on 16 vCPUs (AMD EPYC).", "rev-vdW-DF2 search for a saddle and its ends in our DFT code, with the learned potential PET-MAD choosing the steps (83 atoms): 458 s on 16 vCPUs (AMD EPYC).", "rev-vdW-DF2 relaxation of a slab in our DFT code (80 atoms): 67 s on 16 vCPUs (Intel Xeon).", "rev-vdW-DF2 single point on a slab in our DFT code, with a search for lower electronic states, 3 runs (80 to 83 atoms): 26 to 531 s each on 16 vCPUs (AMD EPYC).", "r²SCAN+rVV10 single point on a slab in our DFT code, with a search for lower electronic states, 2 runs (80 to 83 atoms): 210 to 309 s each on 16 vCPUs (AMD EPYC, Intel Xeon).", "optB88-vdW single point on a slab in our DFT code, with a search for lower electronic states, 2 runs (80 to 83 atoms): 78 to 98 s each on 16 vCPUs (Intel Xeon).", "RPBE single point on a slab in our DFT code, with a search for lower electronic states, 2 runs (80 to 83 atoms): 41 to 48 s each on 16 vCPUs (AMD EPYC, Intel Xeon).", "searches for saddles and their ends with a learned potential, and not DFT (83 atoms): 8 s on one shared H100.", "rev-vdW-DF2 force constants of an adsorbate by finite differences in our DFT code (83 atoms): 1,301 s on 16 vCPUs (Intel Xeon)."]}